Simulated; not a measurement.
{"formula": "CaMnF6", "space_group": "R-3", "property": "magnetic ground state among collinear orders", "method": {"name": "r²SCAN+U (U = 1.7 eV on Mn)", "program": "dft", "known_error": "On oxides and halides with a U in our tests, it told rightly whether a magnet has a net moment or is an antiferromagnet in 158 of 184, missed measured ordered moments by 0.3 μB on average, and gave an order to 10 of 11 that really have none. Its competing phases and elements may have used one too. Put on one zero, their energies agreed within 0.13 meV per atom in nine of ten, but about one magnetic run in fifty ended in another state."}, "notes": ["The moments are spins alone, and a site's is that within a sphere whose radius is about 0.4 of its atom's shortest bond.", "In our tests on five chlorides and bromides, the gap in r²SCAN with a U was up to 1.5 eV too narrow. We have tested no fluoride, whose gap may be several eV too narrow."], "caution": "Some of these results are doubtful; see the notes after them.", "structure": {"cell": {"a": 5.196, "c": 14.225}, "sites": [["Ca", "3a", 0, 0, 0], ["Mn", "3b", 0, 0, 0.5], ["F", "18f", 0.01, 0.2883, 0.5738]], "relaxed_in": "r²SCAN+U (U = 1.7 eV on Mn)", "starting_structure": "a calculated one from the Materials Project"}, "values": {"magnetic_order": "ferromagnetic", "kind_of_order_is_decided_in_this_method": false, "net_moment_μB_per_formula_unit": 3.0, "magnetisation_T": 0.32, "site_moments_μB": {"Mn": 2.49}, "list_of_orders": [{"order": "spins opposed in 2/3 of the Mn–Mn pairs at 5.20 Å and 2/3 at 5.61 Å", "energy_meV_per_magnetic_atom": -0.1}, {"order": "spins opposed in 2/3 of the Mn–Mn pairs at 5.20 Å and 1/3 at 5.61 Å", "energy_meV_per_magnetic_atom": -0.1}, {"order": "parallel spins", "energy_meV_per_magnetic_atom": 0}, {"order": "spins opposed in none of the Mn–Mn pairs at 5.20 Å and all at 5.61 Å", "energy_meV_per_magnetic_atom": 0.0}]}, "ground_state": {"method": "r²SCAN+U", "program": "dft", "energy_above_hull_meV_per_atom": 0}, "notes_on_the_results": {"notes": ["By their coarse meshes of k-points, the list's energies can be several meV off.", "The lowest orders that were compared lie within 1 meV per magnetic atom of each other, so in this method the crystal would order only below about 10 K, if at all, unless other pairs of spins couple more strongly.", "The magnetic order is undecided, since the lowest states are too close to rank with confidence. One of them has opposed spins and no net moment, and the values are for another.", "No state is clearly lower than this one, of those found from five collinear starts. The list's distances and energies, per Mn, are from rougher runs with fewer k-points, on the structure relaxed from parallel spins. With the full k-points, and relaxed only where that promised a gain, the best other state lies 0.1 meV per Mn lower. That is so slight that parallel spins are shown by convention. The gap depends on the order: in r²SCAN+U and on the same k-points, another state, with opposed spins and no net moment, has a gap that is 0.06 eV wider. In the rougher runs, an opposed order at 0.0 meV per Mn has a gap in r²SCAN+U that is 0.15 eV wider than parallel spins'. The list leaves out the state without moments, which lies at +3771."]}}